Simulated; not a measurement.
{"formula": "Hf2Ti3Ga4", "space_group": "P2_1/c", "property": "altermagnetism and spin splitting", "method": {"name": "r²SCAN", "program": "dft", "known_error": "Its classing of a given order agreed with a second analysis for all 137 antiferromagnets in our tests, so it is as sure as the calculated order and structure."}, "notes": ["The values leave out spin–orbit coupling.", "The remaining notes are on the crystal's structure and ground state.", "r²SCAN can give a metal moments that are too large, or that the real one lacks, and can choose the wrong order."], "structure": {"cell": {"a": 6.991, "b": 6.98, "c": 6.774, "beta": 109.82}, "sites": [["Hf", "4e", 0.3106, 0.1667, 0.4335], ["Ti", "2a", 0, 0, 0], ["Ti", "4e", 0.2488, 0.6843, 0.2555], ["Ga", "4e", 0.0147, 0.1277, 0.6336], ["Ga", "4e", 0.4242, 0.5355, 0.645]], "relaxed_in": "r²SCAN", "starting_structure": "a calculated one from the Alexandria database"}, "values": {"is_altermagnet": false, "largest_spin_moment_within_a_sphere_μB": 0.89, "best_other_order_less_best_altermagnet_meV_per_magnetic_atom": -62}, "ground_state": {"method": "r²SCAN", "program": "dft", "energy_above_hull_meV_per_atom": 0, "magnetic_order": "antiferromagnetic"}, "notes_on_the_results": {"notes": ["In the calculated order, spins are parallel out to 6.77 Å, and opposed in half of the Ti1–Ti1 pairs at 6.99 Å and in all at 7.51 Å. That leaves out the Ti atoms with smaller moments. An element's sites are numbered as they come in the structure. The real crystal's pattern can be another.", "It isn't an altermagnet, since a translation takes one spin's atoms to the other's, which makes the two spins' bands the same at every k-point. Of the orders that were searched, the best altermagnet lies 62 meV per magnetic atom higher. That compares the best order of each sort on the structure and k-points of the search's rougher runs, and so leaves out what each gains by relaxing."]}}